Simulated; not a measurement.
{"conductor": "Cu (fcc)", "space_group": "Fm-3m (225)", "shape": "a free-standing (111) film", "atoms_in_the_bare_cut's_repeat": "Cu6", "cover_on_the_upper_face": "N", "nominal_thickness_nm_at_r²SCAN's_lattice": 1.24, "series": ["The (111) films of Cu (fcc), with N on the upper face", "Covers on the 1.24 nm (111) film of Cu (fcc)"], "about": "The ballistic conductance counts the channels that are open along the current, with the atoms at rest. It's the most that this perfect periodic structure could pass, with ideal contacts, and isn't a resistivity: a real line conducts far less once it's longer than a mean free path, and roughness can scatter its surface's states most.", "method": "Plane-wave PAW DFT in VASP, in r²SCAN, PBEsol and RPBE, at 450 eV, with the datasets N and Cu, about 13 Å of vacuum and no dipole correction. The structure is r²SCAN's, and in PBEsol and RPBE it's scaled evenly to that method's own bulk volume, without being relaxed again. The self-consistent run, which gives the work function, has a Gaussian smearing of 0.06 eV, and k-points that span 96 Å or more. In its fixed potential we took the bands and their slopes at 198 k-points in r²SCAN. Our own script then continued each level linearly across its cell of that mesh, found the chemical potential at 300 K, and averaged the number of open channels over the electrons' energies. The bulk's values are calculated likewise, along the same direction. The nominal thickness is that of a layer that holds the conductor's atoms at the bulk's mean volume for an atom. The adsorption energy is over the bare film and half of a molecule of N2, at 0 K and with no zero-point energy, so a negative one binds. 1 fΩ m² is 10⁻¹⁵ Ω m², and one quantum is 77.5 µS.", "structure_found_by": "It's a flat cut through the crystal. It keeps r²SCAN's bulk lattice along its plane, in the shortest repeat. PBEsol relaxed all its atoms, both as cut and from a shaken start with no symmetry. The shaken one ended no lower, to within 4 meV, so r²SCAN then relaxed the other. Longer repeats and other packings weren't searched, so it needn't be the lowest form, and a real film might reconstruct or break up. One N atom in each 2 of those repeats was then set on the upper face at 6 places in turn, and the whole film was shaken and relaxed in PBEsol. Those ended up to 0.07 eV apart, and r²SCAN relaxed the lowest, in any symmetry that it nearly had and that cost it no energy. It did the same for the next that was over 0.02 eV higher, and this is the lower of the two. Other coverages, other orders and starts beneath the face weren't tried. The cover has one atom in every 2 repeats of the bare film, or 9.0 per nm². It's perfectly ordered, so it changes the bands but scatters nothing. Its atoms lie 2.5 Å apart, in rows that are 4.4 Å apart and run at 60° to [10-1] and 30° to [1-21]. r²SCAN's relaxation has 0.1 eV of smearing, and k-points that span 40 Å or more. With those it also tried a start with parallel moments and one with mixed signs. The cell is 0.004 eV lower with moments, so it was relaxed again with them, and the other methods start from those. Each method's final run also started from larger moments, whose state is taken, with no further relaxation, if it's over 3 meV lower. Another magnetic order may be lower still.", "tests": "Our sums gave free electrons' exact conductance within 1% in one, two and three dimensions, but they can miscount at a node or a small gap, usually upwards, unless the mesh there is very fine. Several metals' bulk conductances are within about 1% of those that a second code, our DFT code, gave by another method, and CoSi's and CuAl2's within 3%. A finer mesh moved most tested bulks' by at most about 1%. In seven films, of Cu, Ru, Mo, NiAl, MoP, CoSi and NbAs, a cutoff of 600 eV, 5 Å more vacuum, denser k-points or a finer mesh for the bands moved r²SCAN's conductance by at most 1.1%, its excess energy by 0.4% and its work function by 0.03 eV (0.7%). ", "lab_check": "The conductance hasn't been checked against measurements. The work functions missed our check, on 24 clean faces of ten elements, in films of 1.5 nm or more, against Derry, Kern and Worth's recommended values (as arXiv:1902.07811 quotes them). On average r²SCAN's were 0.28 eV (5.9%) off, PBEsol's 0.20 eV (4.2%) and RPBE's 0.41 eV (8.7%), mostly too low, where our mark was 5%. Their changes between faces were 38 to 43% off, against a mark of 35%, though about 89% had the right sign.", "results": {"r²SCAN": {"ballistic_conductance_along": {"[10-1]": {"in_quanta_of_2e2_over_h_per_nm_of_width": 11.7, "per_area_of_the_cross_section_per_fOhm_m2": 0.73, "the_bulk's_per_fOhm_m2": 1.17, "over_the_bulk's": 0.622, "over_the_bare_film's": 0.605, "quanta_with_the_chemical_potential_shifted_by_eV": {"-0.2": 11.5, "-0.1": 11.8, "+0.1": 11.2, "+0.2": 10.8}, "conductivity_over_the_bulk's_if_all_states_had_one_lifetime": 0.391}, "[1-21]": {"in_quanta_of_2e2_over_h_per_nm_of_width": 13.9, "per_area_of_the_cross_section_per_fOhm_m2": 0.872, "the_bulk's_per_fOhm_m2": 1.13, "over_the_bulk's": 0.773, "over_the_bare_film's": 0.773, "quanta_with_the_chemical_potential_shifted_by_eV": {"-0.2": 13.8, "-0.1": 14.3, "+0.1": 12.7, "+0.2": 11.5}, "conductivity_over_the_bulk's_if_all_states_had_one_lifetime": 0.486}}, "density_of_states_at_the_chemical_potential_per_eV_and_atom_of_the_conductor": 0.354, "the_bulk's_density_of_states": 0.282, "mean_of_the_two_faces'_work_functions_eV": 5.77, "adsorption_energy_eV_per_atom": 1.93, "moments_in_the_atoms'_spheres_muB": "none"}, "PBEsol": {"lengths_scaled_by": 0.9966, "ballistic_conductance_along": {"[10-1]": {"in_quanta_of_2e2_over_h_per_nm_of_width": 11.7, "per_area_of_the_cross_section_per_fOhm_m2": 0.734, "the_bulk's_per_fOhm_m2": 1.18, "over_the_bulk's": 0.621, "over_the_bare_film's": 0.603, "quanta_with_the_chemical_potential_shifted_by_eV": {"-0.2": 11.5, "-0.1": 11.8, "+0.1": 11.4, "+0.2": 11.0}, "conductivity_over_the_bulk's_if_all_states_had_one_lifetime": 0.388}, "[1-21]": {"in_quanta_of_2e2_over_h_per_nm_of_width": 14.0, "per_area_of_the_cross_section_per_fOhm_m2": 0.88, "the_bulk's_per_fOhm_m2": 1.14, "over_the_bulk's": 0.774, "over_the_bare_film's": 0.774, "quanta_with_the_chemical_potential_shifted_by_eV": {"-0.2": 13.7, "-0.1": 14.3, "+0.1": 12.9, "+0.2": 11.7}, "conductivity_over_the_bulk's_if_all_states_had_one_lifetime": 0.487}}, "density_of_states_at_the_chemical_potential_per_eV_and_atom_of_the_conductor": 0.37, "the_bulk's_density_of_states": 0.295, "mean_of_the_two_faces'_work_functions_eV": 5.76, "adsorption_energy_eV_per_atom": 1.76, "moments_in_the_atoms'_spheres_muB": "none"}, "RPBE": {"lengths_scaled_by": 1.0272, "ballistic_conductance_along": {"[10-1]": {"in_quanta_of_2e2_over_h_per_nm_of_width": 11.6, "per_area_of_the_cross_section_per_fOhm_m2": 0.704, "the_bulk's_per_fOhm_m2": 1.12, "over_the_bulk's": 0.63, "over_the_bare_film's": 0.617, "quanta_with_the_chemical_potential_shifted_by_eV": {"-0.2": 11.5, "-0.1": 11.8, "+0.1": 11.0, "+0.2": 10.5}, "conductivity_over_the_bulk's_if_all_states_had_one_lifetime": 0.399}, "[1-21]": {"in_quanta_of_2e2_over_h_per_nm_of_width": 13.6, "per_area_of_the_cross_section_per_fOhm_m2": 0.826, "the_bulk's_per_fOhm_m2": 1.07, "over_the_bulk's": 0.77, "over_the_bare_film's": 0.774, "quanta_with_the_chemical_potential_shifted_by_eV": {"-0.2": 13.5, "-0.1": 13.9, "+0.1": 12.2, "+0.2": 10.8}, "conductivity_over_the_bulk's_if_all_states_had_one_lifetime": 0.475}}, "density_of_states_at_the_chemical_potential_per_eV_and_atom_of_the_conductor": 0.405, "the_bulk's_density_of_states": 0.309, "mean_of_the_two_faces'_work_functions_eV": 5.49, "adsorption_energy_eV_per_atom": 2.22, "moments_in_the_atoms'_spheres_muB": "none"}}, "agreement_on_the_conductance_per_area": {"[10-1]": {"range_across_methods_as_percent_of_their_mean": 4, "it_is": "below the bulk's in every method"}, "[1-21]": {"range_across_methods_as_percent_of_their_mean": 6, "it_is": "below the bulk's in every method"}}, "inside_the_film": {"about": "In r²SCAN. The shares of the conductance along [10-1] weigh each state by its projections on the atoms' spheres, which favour d orbitals.", "layers": 6, "spacings_of_the_top_layers_in_the_bulk_and_here_A": [[2.064, 2.115], [2.064, 2.065], [2.064, 2.077]], "the_cover": {"atoms_per_nm2": 9.0, "height_over_the_conductor's_highest_atom_A": 0.99, "bonds_within_1.25_times_its_shortest_A": {"Cu": [1.82, 1.83, 1.83]}, "percent_of_the_conductance": 9.8}, "percent_of_the_conductance_by_layer_from_the_top": [["Cu2", 16.1], ["Cu2", 12.6], ["Cu2", 15.9], ["Cu2", 15.6], ["Cu2", 15.0], ["Cu2", 14.9]]}, "structure_in_r²SCAN": {"repeat_A": [[3.7926, 2.1896, 0.0], [-1.2642, 2.1896, 0.0]], "currents'_directions": {"[10-1]": [1.0, 0.0, 0.0], "[1-21]": [0.0, -1.0, 0.0]}, "atoms_A": [["Cu", 2.535, 1.459, 7.498], ["Cu", 1.269, 0.728, 9.546], ["Cu", 0.003, -0.003, 11.61], ["Cu", 2.525, 1.454, 13.69], ["Cu", 1.267, 0.727, 15.763], ["Cu", 0.021, 0.008, 17.803], ["Cu", 3.796, 3.647, 7.493], ["Cu", 2.534, 2.919, 9.546], ["Cu", 1.269, 2.188, 11.611], ["Cu", 3.792, 3.645, 13.684], ["Cu", 2.53, 2.916, 15.741], ["Cu", 1.167, 2.129, 17.929], ["N", 2.57, 1.48, 18.916]], "their_moments_muB": [0.0, 0.0, 0.0, 0.0, 0.0, 0.0, 0.0, 0.0, 0.0, 0.0]}, "notes_on_the_results": {"doubts": ["In r²SCAN the cover is unstable to its molecules at this coverage."]}, "run_times": ["r²SCAN relaxation of a bulk crystal, in VASP (1 atoms): 18 s on 16 vCPUs (AMD EPYC).", "r²SCAN bands of a bulk crystal, in VASP (1 atoms): 175 s on 16 vCPUs (AMD EPYC).", "PBEsol relaxation of a bulk crystal, in VASP, 2 runs (1 atoms): 5 to 10 s each on 16 vCPUs (AMD EPYC).", "PBEsol bands of a bulk crystal, in VASP (1 atoms): 83 s on 16 vCPUs (AMD EPYC).", "RPBE relaxation of a bulk crystal, in VASP, 2 runs (1 atoms): 6 to 14 s each on 16 vCPUs (AMD EPYC).", "RPBE bands of a bulk crystal, in VASP (1 atoms): 78 s on 16 vCPUs (AMD EPYC).", "PBEsol relaxation of a film, in VASP, 10 runs (6 to 13 atoms): 57 to 1,275 s each on 16 vCPUs (AMD EPYC, Intel Xeon).", "r²SCAN relaxation of a film, in VASP, 5 runs (6 to 13 atoms): 193 to 1,058 s each on 16 vCPUs (AMD EPYC).", "r²SCAN single point of a film, in VASP, 8 runs (6 to 13 atoms): 118 to 3,888 s each on 16 vCPUs (AMD EPYC, Intel Xeon).", "r²SCAN bands of a film, in VASP, 2 runs (6 to 13 atoms): 312 to 6,167 s each on 16 vCPUs (AMD EPYC, Intel Xeon).", "r²SCAN single point of a bulk crystal, in VASP (1 atoms): 161 s on 16 vCPUs (AMD EPYC).", "PBEsol bands of a film, in VASP, 2 runs (6 to 13 atoms): 113 to 2,689 s each on 16 vCPUs (AMD EPYC).", "PBEsol single point of a bulk crystal, in VASP (1 atoms): 61 s on 16 vCPUs (AMD EPYC).", "RPBE bands of a film, in VASP, 2 runs (6 to 13 atoms): 195 to 2,463 s each on 16 vCPUs (AMD EPYC).", "RPBE single point of a bulk crystal, in VASP (1 atoms): 91 s on 16 vCPUs (AMD EPYC).", "PBEsol relaxation of a film, in VASP, which ended unfinished (13 atoms): 1,963 s on 16 vCPUs (Intel Xeon).", "r²SCAN relaxation of a molecule, in VASP, 2 runs (2 atoms): 21 to 35 s each on 16 vCPUs (AMD EPYC).", "r²SCAN single point of a molecule, in VASP (2 atoms): 20 s on 16 vCPUs (AMD EPYC).", "PBEsol single point of a film, in VASP, 2 runs (6 to 13 atoms): 226 to 2,276 s each on 16 vCPUs (AMD EPYC).", "PBEsol relaxation of a molecule, in VASP, 2 runs (2 atoms): 8 to 25 s each on 16 vCPUs (AMD EPYC, Intel Xeon).", "PBEsol single point of a molecule, in VASP (2 atoms): 11 s on 16 vCPUs (AMD EPYC).", "RPBE single point of a film, in VASP, 2 runs (6 to 13 atoms): 296 to 2,547 s each on 16 vCPUs (AMD EPYC).", "RPBE relaxation of a molecule, in VASP, 2 runs (2 atoms): 7 to 18 s each on 16 vCPUs (AMD EPYC, Intel Xeon).", "RPBE single point of a molecule, in VASP (2 atoms): 19 s on 16 vCPUs (AMD EPYC)."]}